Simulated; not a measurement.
{"formula": "BaZn4Sn3", "space_group": "P4/mmm", "property": "plasma frequency and Fermi velocity", "method": {"name": "r²SCAN", "program": "The DFT code and BoltzTraP2 26.3.1", "known_error": "In our tests on 28 metals, its plasma frequencies missed the measured ones by 13% in the median and were mostly too high, most of all in the magnets Fe and FeSn, at 1.7 and 2.6 times the measured."}, "notes": ["BoltzTraP2 interpolated the bands from 4872 irreducible k-points. The sums over the Fermi surface are at 300 K, without spin–orbit coupling. The plasma frequency is Drude's, unscreened. All electrons are taken to have one mean free path λ, which isn't calculated. Correlations that make electrons heavier are left out.", "The remaining notes are on the crystal's structure and ground state.", "r²SCAN puts grey tin, the reference for Sn, about 0.1 eV per atom too far below white tin, the metal (against the real difference in Mehl et al., arXiv:2010.07168). So a metal's formation energy can be about 0.1 eV too high for each Sn atom, as our fit to measured intermetallics also finds, with a wide scatter. That changes its energy above the hull only where elemental Sn is a competing phase."], "values": {"plasma_frequency_eV": 4.06, "rms_fermi_velocity_1e5_m_per_s": 7.17, "resistivity_times_mean_free_path_1e-16_ohm_m2": 22.7, "lowest_plasma_frequency_eV": 3.25, "highest_plasma_frequency_eV": 4.41, "resistivity_times_mean_free_path_along_best_axis_1e-16_ohm_m2": 20.1, "resistivity_times_mean_free_path_along_worst_axis_1e-16_ohm_m2": 30.7}, "structure": {"cell": {"a": 4.868, "c": 8.13}, "sites": [["Ba", "1a", 0, 0, 0], ["Zn", "4i", 0, 0.5, 0.3325], ["Sn", "1b", 0, 0, 0.5], ["Sn", "2h", 0.5, 0.5, 0.1768]], "relaxed_in": "r²SCAN", "starting_structure": "a calculated one from the Open Quantum Materials Database"}, "ground_state": {"method": "r²SCAN", "program": "dft", "energy_above_hull_meV_per_atom": 57, "magnetic_order": "none"}, "notes_on_the_results": {"notes": ["The plasma frequency is 4.41 eV in the ab plane and 3.25 along c, with a root mean square of 4.06. On their own k-mesh, these sums have 0.30 states per eV and atom at the Fermi level.", "The resistivity times λ is 20.1 × 10⁻¹⁶ Ω m² in the ab plane and 30.7 along c, with a harmonic mean of 22.7."]}, "run_times": {"this_property": ["r²SCAN single point with band energies, 2 runs (8 atoms, 216 k-points): 17 s (bands at 50 k-points) and 24 s (bands at 126 k-points) on 4 vCPUs (AMD EPYC).", "r²SCAN single point with band energies, 10 runs (8 atoms, 216 k-points): from 10 s (bands at 276 k-points) to 36 s (bands at 2,436 k-points) on 16 vCPUs, summing to 3.1 min.", "BoltzTraP2, band interpolation and Boltzmann transport, 5 runs (8 atoms, 6 bands): from 7 s (50 irreducible k-points) to 32 s (1,785 irreducible k-points) on 4 vCPUs (AMD EPYC), summing to 64 s.", "BoltzTraP2, band interpolation and Boltzmann transport (8 atoms, 6 bands, 4,872 irreducible k-points): 2.0 min on 32 vCPUs (Intel Xeon).", "Together these used 2.0 vCPU-hours."]}}